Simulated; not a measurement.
{"formula": "YAlO3", "space_group": "Pnma", "property": "core-level binding energy in X-ray photoemission", "of": {"line": "Al 2p3/2"}, "method": {"name": "HSE06 without the valence electrons' spin–orbit coupling, with a core electron taken out of one atom in a supercell of 80 atoms, and the valence electrons relaxed (ΔSCF)", "program": "dft", "known_error": "In our tests without moments, this calculation in HSE06 missed 25 measured lines of B to Ti by 0.45 eV on average, mostly on the low side."}, "notes": ["The hole leaves the supercell charged. The DFT code adds 0.58 eV for its periodic images, with the electrons' permittivity of 3.8 to 3.9 that it gives in r²SCAN.", "Counted from the valence band's top, an energy tells as much of that top as of the atom's charge, and a spectrum that is counted from the Fermi level would lie higher.", "The energies are the calculation's own, with no measured line to set their scale. In the supercell, the DFT code's search for a lower state of the electrons was off. Satellites, vibrations and surfaces are left out.", "The remaining notes are on the crystal's structure and ground state.", "The gap in r²SCAN is typically 20 to 30% too narrow, by our tests."], "structure": {"cell": {"a": 5.326, "b": 7.378, "c": 5.18}, "sites": [["Y", "4c", 0.0528, 0.25, 0.4879], ["Al", "4a", 0, 0, 0], ["O", "4c", 0.4783, 0.25, 0.584], ["O", "8d", 0.2066, 0.5443, 0.7063]], "relaxed_in": "r²SCAN", "starting_structure": "a calculated one from the Materials Project"}, "values": {"binding_energy_from_the_valence_band_top_eV": 70.72, "counted_from": "the valence band's top"}, "ground_state": {"method": "r²SCAN", "program": "dft", "energy_above_hull_meV_per_atom": 0, "magnetic_order": "none"}, "notes_on_the_results": {"notes": ["The same calculation in plain r²SCAN gives 73.08 eV. Part of that difference is the core's own, and alike in all of the element's crystals."]}, "run_times": {"this_property": ["HSE06 single point (20 atoms, 32 k-points): 16 s on 16 vCPUs (AMD EPYC).", "r²SCAN DFPT permittivity and Born charges with their ground state (20 atoms, 54 k-points, 54-point k-mesh for the density and further k-points of its own for the field's response): 7 s on 16 vCPUs (AMD EPYC).", "pydefect, image-charge correction: 2 s on 4 vCPUs (AMD EPYC).", "HSE06 ΔSCF core-level binding energy from a ground state and a spin-polarised core-hole run (80 atoms, 8 k-points): 12 min on 32 vCPUs (AMD EPYC).", "r²SCAN single point (20 atoms, 32 k-points): 8 s on 4 vCPUs (AMD EPYC).", "r²SCAN ΔSCF core-level binding energy from a ground state and a spin-polarised core-hole run (80 atoms, 8 k-points): 61 s on 16 vCPUs (Intel Xeon).", "Together these used 6.7 vCPU-hours."]}}